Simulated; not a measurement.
{"material": "amorphous Sb₂₄As₁₈Se₅₈", "family": "selector and phase-change alloys", "design": {"base": "Se", "second": "As", "second_percent": 18, "third": "Sb", "third_percent": 24, "fourth": null, "fourth_percent": 0}, "nominal_atomic_percent": {"As": 18.0, "Sb": 24.0, "Se": 58.0}, "method": "One cell of this glass, which learned potentials quenched from the melt and DFT then relaxed. One cell's values scatter about the glass's. The melts were cooled under a load, which was chosen to bring six trial glasses near their measured densities. So fast a quench leaves more disorder than a real glass has, and the composition may really crystallise or unmix. VASP then calculated the cells in r²SCAN+rVV10 at one k-point, without spin. A cell counts as relaxed if no force is over 0.15 eV/Å. A learned potential proposes how the ions follow a strain or a field, and directions in which it slides are pinned. That can leave one cell's modulus a fifth too high. The moduli are Voigt's averages, an upper bound. Neighbours are counted within 0.4 Å of the sum of their covalent radii but not across four-membered rings, and their means are over the atoms. The mean bond length averages each kind of bond's median. The formation energy is from the elements' crystals and molecules, whose runs had their own cutoff and k-meshes, with no correction. The electrons' responses are plain r²SCAN's. The spectrum is of independent electrons on a finer mesh, with the empty bands raised by HSE06's shift. Tauc's line is fitted where α is 100,000 to 400,000 per cm. The index is at 1550 nm, from that spectrum alone. The index leaves out the defects' absorption, below the Tauc gap or under 0.25 eV in r²SCAN. A nearly gapless cell's index can be a fifth from the others'.", "check_against_measurements": {"summary": "Against measurements on chalcogenide films and glasses, this method's mean error, and its root-mean-square error in a change, were: density 3% low and 4% (32 cases, and 1 with no value); Young's modulus 14% low and 20% (32 cases); index 7% high and 11% (18 cases); dielectric constant κ 4% high and 24% (8 cases, and 2 with no value); Tauc gap 22% low and 29% (27 cases). Over amorphous materials of all sorts, they were 1% high and 2% for 50 bond lengths, and 1% high and 13% for 53 coordination numbers. Between like materials the Tauc gap did no better than predicting no change. There were too few cases to judge dielectric constant κ. No formation energy or thermal conductivity was compared.", "properties": {"density": {"bar": "met", "least_change_taken_as_resolved": "10%"}, "Young's modulus": {"bar": "missed, with an error in a change of 20%, against a bar of 13% and 44% for predicting no change", "least_change_taken_as_resolved": "22%"}, "refractive index": {"bar": "missed, with an error in a change of 11%, against a bar of 3.5% and 22% for predicting no change", "least_change_taken_as_resolved": "13%"}, "mean bond length": {"bar": "missed, with an error in a change of 2.7% among films, against a bar of 2% and 22% for predicting no change", "least_change_taken_as_resolved": "4%"}, "mean coordination number": {"bar": "missed, with an error in a change of 13% (15% among films), against a bar of 10% and 69% for predicting no change", "least_change_taken_as_resolved": "17%"}}, "failed": {"Tauc gap, between like materials": "an error in a change of 29%, against a bar of 9% and 24% for predicting no change"}}, "atoms_in_the_cell": {"As": 18, "Sb": 24, "Se": 58}, "density_g_per_cm3": 4.964, "youngs_modulus_gpa": 19.758, "mean_coordination": 2.4, "mean_bond_length_angstrom": 2.548, "formation_energy_ev_per_atom": -0.125, "bulk_modulus_gpa": 15.723, "shear_modulus_gpa": 7.655, "failures": [], "structure_from_the_learned_potential": {"cubic_cell_side_angstrom": 14.325, "positions_angstrom": {"As": [[9.992, 11.952, 8.813], [11.205, 8.206, 9.21], [8.281, 6.539, 11.712], [10.096, 12.083, 1.53], [13.769, 3.004, 14.22], [0.467, 13.073, 13.392], [9.683, 0.615, 9.058], [12.434, 5.695, 6.294], [0.672, 1.751, 11.424], [0.852, 0.528, 6.343], [4.251, 2.63, 2.522], [5.99, 5.153, 5.5], [6.24, 10.136, 4.75], [8.036, 2.43, 8.525], [11.453, 13.11, 14.02], [3.709, 1.99, 4.933], [13.086, 8.444, 10.904], [2.761, 1.712, 12.798]], "Sb": [[11.474, 6.298, 14.147], [4.727, 9.389, 13.373], [4.356, 12.102, 10.498], [7.909, 7.254, 2.515], [12.417, 2.447, 3.266], [2.975, 9.612, 3.493], [5.108, 8.066, 7.782], [5.849, 4.007, 13.552], [9.345, 2.416, 12.589], [0.143, 11.407, 5.845], [10.151, 9.496, 5.756], [5.322, 14.113, 7.209], [7.807, 11.559, 12.655], [6.115, 1.685, 10.367], [3.748, 6.275, 1.247], [13.392, 9.948, 0.371], [1.252, 8.117, 8.174], [12.651, 13.964, 10.63], [1.341, 4.757, 4.276], [12.902, 8.124, 3.157], [1.222, 5.564, 11.178], [8.87, 1.424, 2.178], [9.045, 6.189, 8.033], [4.301, 13.098, 3.743]], "Se": [[13.517, 3.553, 5.482], [13.783, 7.473, 13.76], [10.562, 4.301, 7.085], [4.654, 9.543, 10.756], [2.837, 6.318, 9.169], [8.192, 9.746, 3.328], [9.352, 0.05, 11.388], [1.642, 1.082, 4.08], [6.496, 12.738, 9.135], [6.143, 3.99, 2.55], [13.423, 6.303, 9.811], [3.169, 9.825, 7.427], [9.786, 12.003, 6.407], [11.303, 6.463, 4.344], [1.847, 3.581, 14.021], [4.49, 7.052, 5.494], [1.949, 8.163, 1.566], [7.084, 1.695, 13.651], [12.379, 11.922, 9.033], [11.793, 10.92, 12.897], [10.24, 13.759, 3.237], [7.298, 9.181, 13.594], [7.043, 9.69, 6.962], [8.084, 6.172, 4.89], [10.244, 7.794, 12.357], [12.289, 8.985, 7.269], [0.861, 14.192, 9.963], [6.58, 5.163, 7.885], [10.753, 1.73, 0.365], [2.133, 12.9, 6.857], [12.033, 10.406, 4.169], [12.838, 4.266, 12.464], [5.52, 4.157, 10.962], [11.824, 1.672, 9.161], [2.471, 14.115, 14.217], [13.224, 13.686, 5.56], [0.969, 11.291, 3.383], [6.709, 12.49, 4.656], [2.927, 3.869, 6.169], [0.758, 7.016, 5.218], [4.223, 6.795, 13.048], [7.988, 12.801, 0.629], [4.146, 1.566, 8.704], [5.387, 0.512, 2.141], [5.412, 7.996, 2.166], [9.403, 9.719, 9.609], [10.018, 3.163, 3.794], [0.727, 9.616, 10.267], [5.41, 12.605, 12.836], [1.316, 10.853, 13.627], [8.136, 5.316, 13.794], [7.392, 1.247, 6.549], [13.419, 13.261, 1.072], [1.397, 3.358, 9.834], [13.316, 4.46, 1.825], [9.427, 4.94, 10.295], [10.838, 8.353, 1.509], [4.274, 11.276, 1.924]]}}, "structure_relaxed_by_dft": {"cubic_cell_side_angstrom": 14.36, "positions_angstrom": {"As": [[10.066, 12.04, 8.789], [10.897, 8.176, 9.448], [8.166, 6.393, 11.753], [10.092, 12.261, 1.458], [13.837, 3.15, 14.296], [0.413, 13.325, 13.533], [9.846, 0.548, 9.088], [12.608, 5.786, 6.316], [0.703, 1.741, 11.546], [0.824, 0.48, 6.325], [4.327, 2.679, 2.552], [6.004, 5.175, 5.502], [6.279, 10.167, 4.672], [8.212, 2.355, 8.435], [11.399, 13.417, 14.005], [3.754, 1.975, 4.942], [13.287, 8.522, 10.915], [2.771, 1.808, 12.985]], "Sb": [[11.42, 6.406, 14.008], [4.563, 9.438, 13.403], [4.329, 12.138, 10.474], [7.874, 7.243, 2.527], [12.421, 2.607, 3.191], [2.893, 9.593, 3.389], [5.258, 8.12, 7.814], [5.85, 3.88, 13.599], [9.336, 2.35, 12.6], [0.114, 11.368, 5.871], [10.15, 9.442, 5.811], [5.425, 13.993, 7.252], [7.676, 11.629, 12.726], [6.288, 1.638, 10.327], [3.793, 6.286, 1.238], [13.209, 10.277, 0.321], [1.387, 8.175, 8.243], [12.808, 13.943, 10.665], [1.349, 4.741, 4.278], [13.005, 8.096, 3.174], [1.304, 5.561, 11.173], [8.828, 1.509, 2.247], [9.103, 6.112, 8.062], [4.26, 13.118, 3.689]], "Se": [[13.556, 3.566, 5.47], [13.618, 7.876, 13.327], [10.745, 4.343, 7.189], [4.42, 9.551, 10.78], [2.889, 6.233, 9.055], [8.306, 9.735, 3.344], [9.503, 14.301, 11.445], [1.673, 1.079, 4.064], [6.591, 12.71, 9.28], [6.342, 3.896, 2.58], [13.52, 6.391, 9.831], [3.315, 9.855, 7.486], [9.887, 11.992, 6.397], [11.375, 6.485, 4.388], [1.878, 3.673, 14.255], [4.511, 7.083, 5.593], [1.935, 8.144, 1.402], [7.1, 1.574, 13.66], [12.464, 11.889, 9.05], [11.586, 11.152, 12.874], [10.221, 13.846, 3.238], [7.132, 9.238, 13.576], [7.052, 9.846, 6.91], [8.096, 6.202, 4.928], [9.957, 7.897, 12.417], [12.169, 8.773, 7.526], [1.01, 14.209, 10.079], [6.705, 5.041, 7.85], [10.734, 1.859, 0.411], [2.089, 12.884, 6.872], [12.059, 10.328, 4.219], [13.072, 4.352, 12.424], [5.601, 4.072, 11.005], [11.987, 1.577, 9.136], [2.439, 14.255, 0.051], [13.251, 13.646, 5.512], [0.9, 11.287, 3.375], [6.716, 12.523, 4.488], [2.946, 3.864, 6.173], [0.765, 7.047, 5.205], [4.302, 6.777, 13.091], [7.888, 12.84, 0.681], [4.328, 1.521, 8.658], [5.32, 0.503, 2.06], [5.402, 8.046, 2.228], [9.229, 9.78, 9.594], [10.022, 3.212, 3.849], [1.139, 9.392, 10.631], [5.224, 12.58, 12.89], [1.176, 11.064, 13.676], [8.163, 5.161, 13.844], [7.55, 1.014, 6.569], [13.307, 13.291, 1.15], [1.472, 3.311, 9.914], [13.288, 4.684, 1.794], [9.468, 4.892, 10.364], [10.884, 8.267, 1.478], [4.16, 11.314, 1.85]]}}, "run_times": ["melt and quench on a learned NEP in LAMMPS, and an anneal on PET-MAD-S 1.6, 6 runs (100 atoms): 737 to 1,560 s each on 4 vCPUs (AMD EPYC, Intel Xeon).", "r²SCAN+rVV10 relaxation in VASP, 6 runs (100 atoms): 633 to 2,528 s each on 16 vCPUs (AMD EPYC, Intel Xeon).", "r²SCAN response to a field in VASP, 4 runs (100 atoms): 945 to 2,814 s each on 16 vCPUs (AMD EPYC, Intel Xeon).", "r²SCAN+rVV10 force constants in VASP, 4 runs (100 atoms): 408 to 772 s each on 16 vCPUs (AMD EPYC, Intel Xeon).", "r²SCAN+rVV10 elastic constants in VASP, 6 runs (100 atoms): 617 to 832 s each on 16 vCPUs (AMD EPYC, Intel Xeon).", "HSE06 levels in VASP, 4 runs (100 atoms): 166 to 289 s each on 16 vCPUs (AMD EPYC, Intel Xeon).", "r²SCAN optical spectrum in VASP, 4 runs (100 atoms): 345 to 488 s each on 16 vCPUs (AMD EPYC, Intel Xeon)."]}